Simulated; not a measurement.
{"formula": "Ir3CuGa4", "space_group": "I4/mmm", "property": "relaxed structure and formation energy", "method": {"name": "r²SCAN", "program": "our DFT code", "known_error": "On alloys and other crystals with few anions or none in our tests, it missed measured formation enthalpies by 0.05 eV per atom and volumes by 1.5% on average. Its competing phases and elements may have used any of our builds. Put on one zero, their energies agreed within 0.13 meV per atom in nine of ten, but about one magnetic run in fifty ended in another state."}, "notes": ["The values with spin–orbit coupling rest on a further run, with no atom moved. All the others leave it out. In our tests on six compounds, our DFT code and VASP differed by 0.01 eV per atom on average in the coupling's effect on the formation energy.", "The hull is built from a list of measured and predicted phases of these elements, in the same method. Most of those were relaxed by a learned potential and then loosely by DFT, which in a few left the potential's cell as it was.", "In our tests the cohesive energies of 22 transition metals missed by 0.4 eV per atom on average, and a compound carries its elements' errors in proportion.", "The states at the Fermi level are averaged over about 0.1 eV.", "A label such as Ir1 counts that element's sites, in the structure's order.", "The formation energy is relative to fcc Ir, fcc Cu and α-Ga.", "Our list of phases has no other structure of this formula, so none was compared."], "values": {"formation_energy_eV_per_atom": -0.338, "energy_above_hull_meV_per_atom": 91, "cohesive_energy_eV_per_atom": 4.92, "band_gap_eV": 0.0, "states_at_fermi_level_per_eV_per_atom": 0.2, "unenhanced_sommerfeld_coefficient_mJ_per_K2_per_mol_of_atoms": 0.47, "density_g_per_cm3": 13.79, "volume_Å3_per_atom": 13.83, "magnetic_order": "none", "formation_energy_with_spin_orbit_eV_per_atom": -0.317, "band_gap_with_spin_orbit_eV": 0.0, "states_at_fermi_level_with_spin_orbit_per_eV_per_atom": 0.21, "dimensions_of_bonding": 3, "is_polar": false, "nearest_neighbours_Å": {"Ir–Ga": 2.55, "Cu–Ga": 2.64}, "neighbours": {"Ir1": "8 Ga at 2.64 Å and 4 Cu at 2.87 Å", "Ir2": "8 Ga (4 at 2.55 and 4 at 2.71 Å) and 4 Ir at 2.88 Å", "Cu": "8 Ga at 2.64 Å and 4 Ir at 2.87 Å [cuboctahedron]", "Ga": "6 Ir (2 at 2.55, 2 at 2.64 and 2 at 2.71 Å), 2 Cu at 2.64 Å and 4 Ga at 2.87 Å [cuboctahedron]"}, "lowest_mixture_of_other_formulas": [{"formula": "Ir3Ga5", "space_group": "P-4n2", "share_of_atoms": 0.6, "formation_energy_eV_per_atom": -0.517, "structure_is_from": "the Materials Project"}, {"formula": "Ir6CuGa5", "space_group": "Cmmm", "share_of_atoms": 0.3, "formation_energy_eV_per_atom": -0.396, "structure_is_by_analogy": true}, {"formula": "Cu", "share_of_atoms": 0.1}], "energy_above_that_mixture_meV_per_atom": 91}, "structure": {"cell": {"a": 4.064, "c": 13.402}, "sites": [["Ir", "2a", 0, 0, 0], ["Ir", "4e", 0, 0, 0.2408], ["Cu", "2b", 0, 0, 0.5], ["Ga", "8g", 0, 0.5, 0.126]], "relaxed_in": "r²SCAN", "before_relaxation": {"source": "a calculated one from the Alexandria database", "space_group": "I4/mmm", "cell": {"a": 4.122, "c": 13.476}, "sites": [["Ir", "2a", 0, 0, 0], ["Ir", "4e", 0, 0, 0.2405], ["Cu", "2b", 0, 0, 0.5], ["Ga", "8g", 0, 0.5, 0.1257]]}}, "notes_on_the_results": {"notes": ["DFT reaches this structure both by itself and after a learned potential has taken the relaxation's first steps. No distortion of lower symmetry was looked for, except any that an order of spins or orbitals brings, so the crystal may be unstable against one.", "No lower state came from starting with parallel spins.", "Its electrons could fill whole bands, but these overlap the next by at least 1.80 eV."]}, "run_times": {"relaxation_and_ground_state": ["The learned potential PET-MAD, first guess at the structure, which DFT may not use (8 atoms): 11 s on 4 vCPUs (AMD EPYC).", "Our DFT code, r²SCAN single point, 6 runs (8 atoms): from 6 s (72 k-points, spin-polarised) to 14 s (800 k-points) on 4 vCPUs (AMD EPYC), summing to 53 s.", "Our DFT code, r²SCAN relaxation, 2 runs (8 atoms): 7 s (147 k-points, 5 steps) and 28 s (400 k-points, 10 steps) on 4 vCPUs (AMD EPYC).", "Our DFT code, r²SCAN relaxation (8 atoms, 800 k-points, 5 steps): 12 s on 16 vCPUs (AMD EPYC).", "Our DFT code, r²SCAN single point with band energies (8 atoms, 400 k-points, bands at 184 k-points): 20 s on 4 vCPUs (AMD EPYC).", "Our DFT code, r²SCAN single point with density of states (8 atoms, 147 k-points, 1,176-point k-mesh for the density of states): 19 s on 4 vCPUs (AMD EPYC).", "Our DFT code, r²SCAN+SOC single point with density of states (8 atoms, 147 k-points, 1,176-point k-mesh for the density of states): 13 s on 16 vCPUs (AMD EPYC).", "Together these used 16 vCPU-minutes."]}}